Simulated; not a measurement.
{"series": "A molecule breaks one of a surface atom's bonds (the proton's relay: none; the surface: Ge(110), with one H on each top Ge atom; the site: 1; the bond: to *Ge (a back bond); the atom's end groups: (OH)₂; the atom's bonds to the solid: 2; the earlier steps: 1 × H₂O)", "what_changes": "the etchant", "about": "These values are gathered from the members' own records, and the series may have further members that aren't given here. A pair of members is compared in the methods that have both. The methods disagree on it if two put it in opposite orders, each by more than any stated margin, and it's otherwise too close to tell if one is within that margin. Signs are counted likewise. A percentage is null where the mean size is within the margin. Agreement between methods doesn't show that they're right.", "quantities": [{"quantity": "the adsorption energy, in eV", "methods_and_checks": ["Plane-wave PAW DFT on slabs in VASP 6.6.1, with no zero-point terms. A learned potential proposed the structures, r²SCAN+rVV10 converged them, and any other method is a single point on those. Where 17 saddles from the same search were set against experiments, mostly for small molecules on silicon and metals, r²SCAN+rVV10's energy from the gas was off by 0.38 eV on average (70% of their mean size), and too low in 16. Against seven measured activation energies of eliminations from silanes, halodisilanes and germanes in the gas, r²SCAN+rVV10 with zero-point terms was off by 0.18 eV on average (8%), and missed our mark on the changes between like reactions (0.28 eV off, or about 100% of their mean size). On those molecules ωB97M-V (7%) and CCSD(T) (5%) met our marks. The highest step of one atom's removal didn't predict the measured activation energies of eight whole etches of Si and SiO₂, and missed our mark. Three of those, all by halogens or their atoms, had a stage for which no path to a stable product was found, and the other five were off by 0.8 eV on average (about 80%). These checks, and any counts of repeated searches, are from calculations in our DFT code, another code. The quickest 26 of 28 steps that were searched afresh in both codes had the same sort of outcome, though in one a search found only a part of the path. Their r²SCAN+rVV10 barriers and other energies differed by a mean 0.018 eV (under 2%), and by at most 0.05 eV but for two reaction energies (0.13 and 0.28 eV), whose searches probably found different products. The other 2 weren't compared. RPBE has no dispersion term, so can put a state that dispersion binds, as it does a large adsorbed molecule, far too high. The methods' agreement is therefore also counted without it. A value “on a cluster” is a hybrid's on the slab, corrected to the named method on a cluster that is cut from it, and so isn't independent of that hybrid's."], "members": [{"member": "HF", "note": "Its own record lists a doubt. Earlier steps pressed their atoms into a tight place, and the value includes the relief of any strain there.", "r²SCAN+rVV10": -0.63, "HSE06-D3(BJ)": -0.58, "rev-vdW-DF2": -0.58, "RPBE": -0.32, "ωB97M-V on a cluster": -0.55}, {"member": "H₂O", "note": "Earlier steps pressed their atoms into a tight place, and the value includes the relief of any strain there.", "r²SCAN+rVV10": -0.48, "HSE06-D3(BJ)": -0.45, "rev-vdW-DF2": -0.45, "RPBE": -0.16, "ωB97M-V on a cluster": -0.44}], "agreement": {"margin": 0.03, "all methods but RPBE and ωB97M-V on a cluster": {"on_each_member's_sign": {"agree": 2, "disagree": 0}, "on_each_pair's_order": {"agree": 1, "disagree": 0}}, "all methods": {"on_each_member's_sign": {"agree": 2, "disagree": 0}, "on_each_pair's_order": {"agree": 1, "disagree": 0}}, "HSE06-D3(BJ) against r²SCAN+rVV10": {"on_each_member's_sign": {"agree": 2, "disagree": 0}, "on_each_pair's_order": {"agree": 1, "disagree": 0}, "mean_difference": 0.04, "mean_absolute_difference_as_percent_of_the_mean_size": 7.2, "mean_absolute_difference_in_changes_between_members_as_percent_of_their_mean_size": 13.3}, "rev-vdW-DF2 against r²SCAN+rVV10": {"on_each_member's_sign": {"agree": 2, "disagree": 0}, "on_each_pair's_order": {"agree": 1, "disagree": 0}, "mean_difference": 0.04, "mean_absolute_difference_as_percent_of_the_mean_size": 7.2, "mean_absolute_difference_in_changes_between_members_as_percent_of_their_mean_size": 13.3}, "RPBE against r²SCAN+rVV10": {"on_each_member's_sign": {"agree": 2, "disagree": 0}, "on_each_pair's_order": {"agree": 1, "disagree": 0}, "mean_difference": 0.315, "mean_absolute_difference_as_percent_of_the_mean_size": 56.8, "mean_absolute_difference_in_changes_between_members_as_percent_of_their_mean_size": 6.7}, "ωB97M-V on a cluster against r²SCAN+rVV10": {"on_each_member's_sign": {"agree": 2, "disagree": 0}, "on_each_pair's_order": {"agree": 1, "disagree": 0}, "mean_difference": 0.06, "mean_absolute_difference_as_percent_of_the_mean_size": 10.8, "mean_absolute_difference_in_changes_between_members_as_percent_of_their_mean_size": 26.7}}}, {"quantity": "the reaction energy, in eV", "methods_and_checks": ["Plane-wave PAW DFT on slabs in VASP 6.6.1, with no zero-point terms. A learned potential proposed the structures, r²SCAN+rVV10 converged them, and any other method is a single point on those. Where 17 saddles from the same search were set against experiments, mostly for small molecules on silicon and metals, r²SCAN+rVV10's energy from the gas was off by 0.38 eV on average (70% of their mean size), and too low in 16. Against seven measured activation energies of eliminations from silanes, halodisilanes and germanes in the gas, r²SCAN+rVV10 with zero-point terms was off by 0.18 eV on average (8%), and missed our mark on the changes between like reactions (0.28 eV off, or about 100% of their mean size). On those molecules ωB97M-V (7%) and CCSD(T) (5%) met our marks. The highest step of one atom's removal didn't predict the measured activation energies of eight whole etches of Si and SiO₂, and missed our mark. Three of those, all by halogens or their atoms, had a stage for which no path to a stable product was found, and the other five were off by 0.8 eV on average (about 80%). These checks, and any counts of repeated searches, are from calculations in our DFT code, another code. The quickest 26 of 28 steps that were searched afresh in both codes had the same sort of outcome, though in one a search found only a part of the path. Their r²SCAN+rVV10 barriers and other energies differed by a mean 0.018 eV (under 2%), and by at most 0.05 eV but for two reaction energies (0.13 and 0.28 eV), whose searches probably found different products. The other 2 weren't compared. RPBE has no dispersion term, so can put a state that dispersion binds, as it does a large adsorbed molecule, far too high. The methods' agreement is therefore also counted without it. A value “on a cluster” is a hybrid's on the slab, corrected to the named method on a cluster that is cut from it, and so isn't independent of that hybrid's."], "members": [{"member": "HF", "note": "Its own record lists a doubt. Earlier steps pressed their atoms into a tight place, and the value includes the relief of any strain there.", "r²SCAN+rVV10": -0.76, "HSE06-D3(BJ)": -0.6, "rev-vdW-DF2": -0.7, "RPBE": -0.86, "ωB97M-V on a cluster": -0.81}, {"member": "H₂O", "note": "Earlier steps pressed their atoms into a tight place, and the value includes the relief of any strain there.", "r²SCAN+rVV10": -0.39, "HSE06-D3(BJ)": -0.26, "rev-vdW-DF2": -0.35, "RPBE": -0.41, "ωB97M-V on a cluster": -0.45}], "agreement": {"margin": 0.03, "all methods but RPBE and ωB97M-V on a cluster": {"on_each_member's_sign": {"agree": 2, "disagree": 0}, "on_each_pair's_order": {"agree": 1, "disagree": 0}}, "all methods": {"on_each_member's_sign": {"agree": 2, "disagree": 0}, "on_each_pair's_order": {"agree": 1, "disagree": 0}}, "HSE06-D3(BJ) against r²SCAN+rVV10": {"on_each_member's_sign": {"agree": 2, "disagree": 0}, "on_each_pair's_order": {"agree": 1, "disagree": 0}, "mean_difference": 0.145, "mean_absolute_difference_as_percent_of_the_mean_size": 25.2, "mean_absolute_difference_in_changes_between_members_as_percent_of_their_mean_size": 8.1}, "rev-vdW-DF2 against r²SCAN+rVV10": {"on_each_member's_sign": {"agree": 2, "disagree": 0}, "on_each_pair's_order": {"agree": 1, "disagree": 0}, "mean_difference": 0.05, "mean_absolute_difference_as_percent_of_the_mean_size": 8.7, "mean_absolute_difference_in_changes_between_members_as_percent_of_their_mean_size": 5.4}, "RPBE against r²SCAN+rVV10": {"on_each_member's_sign": {"agree": 2, "disagree": 0}, "on_each_pair's_order": {"agree": 1, "disagree": 0}, "mean_difference": -0.06, "mean_absolute_difference_as_percent_of_the_mean_size": 10.4, "mean_absolute_difference_in_changes_between_members_as_percent_of_their_mean_size": 21.6}, "ωB97M-V on a cluster against r²SCAN+rVV10": {"on_each_member's_sign": {"agree": 2, "disagree": 0}, "on_each_pair's_order": {"agree": 1, "disagree": 0}, "mean_difference": -0.055, "mean_absolute_difference_as_percent_of_the_mean_size": 9.6, "mean_absolute_difference_in_changes_between_members_as_percent_of_their_mean_size": 2.7}}}]}